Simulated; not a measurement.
{"formula": "Ag2CdGeTe2Se2", "space_group": "C2", "property": "point defect", "of": {"defect": "Te vacancy"}, "method": {"name": "DD-RSH-CAM supercell at one k-point, with the atoms held where r²SCAN+rVV10 left them after a search in PBEsol, and corrected for its size", "program": "VASP 6.6.1, with our DFT code for the band gap and the permittivities, and pydefect 0.10.1 for the correction", "known_error": "Seven anion vacancies' levels were 0.2 eV from measured ones on average."}, "notes": ["Those differ slightly, which adds to the error of any difference between the runs, and can by itself fail a check.", "Charges from +2 to 0 were calculated, in a supercell of 48 atoms whose images lie 11.5 Å apart. There, at one mean-value k-point, away from Γ, VASP relaxed seven defect structures with PBEsol, and then, with r²SCAN+rVV10, the best at each charge that the defect held. A relaxation stops, often at its first step in the second functional, once it is predicted to gain under 4 meV more in the first or 8 meV in the second, and that gain is counted. One that runs out of steps may have up to 50 meV left. The size correction (after Kumagai and Oba) uses a static permittivity of 11.1 to 12.1 by axis, from our DFT code's perturbation theory with r²SCAN. That functional gives this crystal a direct gap of only 0.35 eV, so the permittivity is a rough one, from a coarse k-mesh that avoids the points of high symmetry.", "The remaining notes are on the crystal's structure and ground state.", "The ground state's two gaps alone don't show whether spin–orbit coupling has inverted the bands.", "r²SCAN+rVV10 puts Cu's and Ag's filled d levels too high, so such a compound's gap is typically 0.6 to 1.1 eV too narrow, and can close.", "With spin–orbit coupling a gap in r²SCAN+rVV10 is usually too narrow, unless the bands are inverted, so it needn't be nearer the real one than the gap without."], "caution": "Some of these results are doubtful; see the notes after them.", "values": {"host_band_gap_eV": 1.01, "stable_charges": [2, 0], "further_charges_may_be_stable": true, "transition_levels": [{"charges": "+2/0", "above_valence_band_eV": 0.15, "below_conduction_band_eV": 0.86}]}, "structure": {"cell": {"a": 13.625, "b": 6.096, "c": 6.067, "beta": 115.02}, "sites": [["Ag", "4c", 0.2481, 0, 0.2837], ["Cd", "2a", 0, 0.5347, 0], ["Ge", "2b", 0, 0.0522, 0.5], ["Te", "4c", 0.1307, 0.7986, 0.8459], ["Se", "4c", 0.114, 0.2608, 0.3693]], "relaxed_in": "r²SCAN+rVV10", "starting_structure": "a calculated one from the Open Quantum Materials Database"}, "ground_state": {"method": "r²SCAN+rVV10", "program": "our DFT code", "energy_above_hull_meV_per_atom": 34, "magnetic_order": "none"}, "notes_on_the_results": {"notes": ["VASP then ran DD-RSH-CAM on two of the defect's structures and on the perfect cell, with the atoms held. Those are the states that were stable in r²SCAN or might become so, and the hybrid hasn't tested any other charge. The valence-band top is the perfect cell's highest level, moved by r²SCAN's step from its k-point to the true top, and the gap of 1.0 eV is DD-RSH-CAM's by our DFT code. These values leave out spin–orbit coupling, which narrows the ground state's gap by 0.11 eV. DD-RSH-CAM's share of exact exchange falls from 100% at short range to 10% at long range, which is the inverse of the crystal's electronic permittivity, and is half way between at 0.4 Å.", "As the Fermi level rises through the gap, the defect's charge goes from +2 to 0. (+2/0) lies 0.15 eV above the valence-band top and 0.86 eV below the conduction-band bottom. It takes more than one electron at once, and there the charge +1 lies at most 0.15 eV higher (which is what a free hole adds to the charge of 0), so the size of any negative U isn't known. No negative state was found to be stable in the gap.", "Counting from the valence-band top, the study from r²SCAN+rVV10's energies, in HSE06's gap of 0.8 eV, has no level in the gap.", "At a charge of +2, its nearest Ge (at first 2.61 Å away) moves about 0.3 Å outwards, its 2 nearest Ag (at first 2.74 to 2.79 Å away) move by 0.5 to 0.9 Å outwards, and its nearest Cd (at first 2.84 Å away) moves about 0.85 Å outwards. At a charge of 0, its nearest Ge (at first 2.61 Å away) moves about 0.55 Å inwards, its 2 nearest Ag (at first 2.74 to 2.79 Å away) move by 0.4 to 0.8 Å outwards, and its nearest Cd (at first 2.84 Å away) moves about 0.8 Å outwards.", "No run was made at a negative charge, since the search stops where PBEsol shows no level of the defect's own for more electrons, so such a state isn't ruled out. That near the valence-band top, and at so high a charge, (+2/0) may not lie in the gap at all, given the error of the correction for the cell's size."]}, "run_times": {"this_property": ["Our DFT code, r²SCAN DFPT permittivity and Born charges with their ground state (8 atoms, 180 k-points, further k-points of its own for the field's response): 3.5 min on 16 vCPUs (AMD EPYC).", "Our DFT code, RPA@r²SCAN dielectric matrix at one q-point with its ground state (8 atoms, 4 k-points, 953 empty bands, 150 eV screening cutoff): 22 s on 16 vCPUs (AMD EPYC).", "Our DFT code, DD-RSH-CAM single point (8 atoms, 75 k-points): 2.3 min on 16 vCPUs (AMD EPYC).", "Our DFT code, DD-RSH-CAM's screened stand-in single point with band energies (8 atoms, 75 k-points, bands at 2 k-points): 3.1 min on 16 vCPUs (AMD EPYC).", "Our DFT code, r²SCAN single point, 2 runs (8 atoms): 8 s (48 k-points) and 28 s (180 k-points) on 4 vCPUs (Intel Xeon 6975P-C).", "Our DFT code, r²SCAN single point with band energies, 2 runs (8 atoms, 96 k-points): 15 s (bands at 5 k-points) and 68 s (bands at 185 k-points) on 4 vCPUs (Intel Xeon 6975P-C).", "Our DFT code, HSE06 single point with band energies (8 atoms, 75 k-points, bands at 2 k-points): 2.5 min on 16 vCPUs (AMD EPYC).", "Our DFT code, HSE06 single point (8 atoms, 75 k-points): 2.0 min on 16 vCPUs (AMD EPYC).", "Our DFT code, r²SCAN single point with band energies (8 atoms, 75 k-points, bands at 4 k-points): 16 s on 4 vCPUs (AMD EPYC).", "Our DFT code, r²SCAN DFPT permittivity and Born charges with their ground state (8 atoms, 32 k-points): 2.2 min on 16 vCPUs (AMD EPYC).", "Our DFT code, r²SCAN DFPT Γ-point phonons with their ground state (8 atoms, 32 k-points): 26 s on 16 vCPUs (AMD EPYC).", "pydefect, finite-size charge corrections, 6 runs: 2 s each on 4 vCPUs (AMD EPYC), summing to 12 s.", "Its runs, timed or not, include those on the perfect crystal, and the semilocal search for the defect's structures."]}}